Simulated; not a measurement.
{"formula": "UCu4Al8", "space_group": "I4/mmm", "property": "surface energy and work function", "of": {"face": "(1 1 0)", "termination": "half a plane of Cu, with 2 Al at 0.94 Å beneath it as cut"}, "method": {"name": "r²SCAN on a slab", "program": "dft", "known_error": "In our r²SCAN tests on four faces of Fe and Ni, work functions were 0.25 to 1.0 eV too low, and Fe's mean surface energy matched measurement; other magnets' are untested."}, "notes": ["The slab was started in the crystal's magnetic order, and no other was tried at the face.", "Its f electrons can settle in other orbitals than the crystal's, which isn't checked directly. In our tests that moved a metal's surface energy by about 0.1 J/m², and made an oxide's far too high.", "The surface stress is rough: in our test on one face of a metal, it went from 0.8 to 1.9 N/m with the mesh and the thickness.", "The moments are sizes, for each element's outermost atoms, however deep those lie. Each is within a sphere whose radius is about 0.4 of its atom's shortest bond, so a change in that bond at the face changes the value by that alone.", "The cut leaves half of one plane on each side, and a face that ends in a whole plane can have very different values.", "The cut breaks 31.8 Al–Al (2.68 to 3.16 Å), 25.4 Cu–Al (2.55 to 2.67 Å) and 6.4 U–Cu (3.36 Å) bonds per nm², for the two new faces together.", "The slab is bare and stoichiometric. A learned potential (PET-OMat) chose its cut and starting positions, from which r²SCAN relaxed it. A reconstruction may have been missed, and no other thickness was tried.", "The values leave out spin–orbit coupling.", "The remaining notes are on the crystal's structure and ground state.", "A partly filled 5f shell has several states in r²SCAN, and a calculation can end in one that is up to 0.1 eV per atom above the lowest, with another gap and another ranking of the magnetic orders. In our tests, r²SCAN's volumes for metals with moments on uranium ran from 4% too small to 7% too large.", "DFT can miss strong correlation in the 5f bands of uranium, so the real states at the Fermi level may be quite different.", "r²SCAN can give a metal moments that are too large, or that the real one lacks, and can choose the wrong order."], "caution": "Some of these results are doubtful; see the notes after them.", "values": {"surface_energy_J_per_m2": 1.52, "work_function_eV": 4.24, "tensile_surface_stress_averaged_over_directions_N_per_m": 1.1, "outer_atoms_move_out_from_slab_middle_A": {"Cu": -0.36}, "moment_within_spheres_of_topmost_atoms_μB": {"U": 2.45}, "their_moment_within_spheres_in_the_crystal_μB": {"U": 2.47}}, "structure": {"cell": {"a": 8.783, "c": 5.081}, "sites": [["U", "2a", 0, 0, 0], ["Cu", "8f", 0.25, 0.25, 0.25], ["Al", "8i", 0.3477, 0, 0], ["Al", "8j", 0.2817, 0.5, 0]], "relaxed_in": "r²SCAN", "starting_structure": "a calculated one from the Materials Project", "slab": {"atoms": 52, "thickness_A": 12.4, "surface_cell": {"a": 5.08, "b": 12.4, "gamma": 90.0}}}, "ground_state": {"method": "r²SCAN", "program": "dft", "energy_above_hull_meV_per_atom": 0, "magnetic_order": "antiferromagnetic"}, "notes_on_the_results": {"notes": ["Those differ slightly, which adds to the error of any difference between the runs, and can by itself fail a check.", "Another cut of this face gives 1.51 J/m², as the mean of its two sides.", "The remaining notes are on the crystal's structure and ground state.", "Learned potentials relaxed some other structures of this formula and put them higher, and DFT didn't calculate them, so one may still be lower.", "The ground state's moments on uranium are the spins alone, without the orbital moments that spin–orbit coupling brings. The real moments on uranium, and their order, may be quite different, and in many such metals they vanish.", "In its magnetic order, a distortion strains the crystal by up to 0.2%, which is averaged out in the structure that is given."]}, "run_times": {"this_property": ["The learned potential PET-OMat, first guess at the structure, which DFT may not use (26 atoms): 7 s on 4 vCPUs (AMD EPYC).", "The learned potential PET-OMat, screening and relaxations of candidate slabs, 4 runs: from 48 s (at most 96 atoms, 1 face) to 2.5 min (at most 159 atoms, 7 faces) on 16 vCPUs, summing to 5.8 min.", "r²SCAN relaxation in a fixed cell, with its SCF unconverged (78 atoms, 24 k-points, spin-polarised, cell with vacuum): 91 min on 16 vCPUs (Intel Xeon).", "r²SCAN relaxation in a fixed cell (78 atoms, 24 k-points, spin-polarised, cell with vacuum, 5 steps): 2.0 h on 32 vCPUs (Intel Xeon).", "r²SCAN relaxation in a fixed cell, 2 runs (spin-polarised, cell with vacuum): 6.4 min (26 atoms, 64 k-points, 4 steps) and 24 min (52 atoms, 24 k-points, 5 steps) on 16 vCPUs (Intel Xeon).", "r²SCAN single point (78 atoms, 44 k-points, spin-polarised, cell with vacuum): 40 min on 32 vCPUs (Intel Xeon).", "r²SCAN single point, 2 runs (spin-polarised, cell with vacuum): 2.8 min (26 atoms, 121 k-points) and 4.9 min (52 atoms, 55 k-points) on 16 vCPUs.", "r²SCAN single point, 6 runs (spin-polarised): from 2.9 min (26 atoms, 726 k-points) to 31 min (78 atoms, 45 k-points, cell with vacuum) on 16 vCPUs, summing to 75 min.", "r²SCAN relaxation in a fixed cell, 2 runs (78 atoms, 18 k-points, spin-polarised, cell with vacuum): 9.9 min (5 steps) and 21 min (4 steps) on 16 vCPUs.", "Together these used 148 vCPU-hours.", "These runs were for 5 cuts of its faces together."]}}